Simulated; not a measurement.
{"formula": "Ag2CdSnS4", "space_group": "I-42m", "property": "lattice thermal conductivity", "of": {"temperature_K": 300}, "method": {"name": "the phonons' Boltzmann equation with three-phonon, four-phonon and isotope scattering, and wave-like tunnelling between branches, on forces from r²SCAN+rVV10", "program": "The DFT code, phono3py 4.13 and FourPhonon 1.3, with our own scripts for the force constants", "known_error": "In our test of r²SCAN near 300 K on 7 crystals with such strongly damped phonons, it was typically a factor of 1.4 from the measured value, and mostly too low."}, "notes": ["The crystal is taken as perfectly ordered, and any mixing of its elements on one kind of site, as in a solid solution, would usually lower the conductivity, and greatly if their masses differ widely.", "The conductivity is a mean over directions, for the perfect lattice as it is at 0 K, whether or not that survives to this temperature.", "The force constants were fitted to the forces in 140 randomly displaced supercells, with Born charges found by perturbation theory with r²SCAN.", "The strongest bonds set the cubic forces' share, which says little of a loosely held atom.", "The carriers' medians are weighted by the heat that each mode carries, and that of the free path needn't be the product of the other two. These medians follow whichever modes still carry the heat, so more scattering can raise them.", "Branches are counted from the lowest at each wavevector.", "The phonons' mesh has 1,210 wavevectors, and a listed mode's share of the heat is that of all its equivalent wavevectors together. The modes nearest Γ also stand for the longer waves that the mesh misses, so their shares, and those of the lowest frequencies, depend on the mesh. The four-phonon rates are sampled at random, so the lifetime and share of a mode that is scattered mostly that way can be far off.", "Tunnelling between branches is in the conductivity, and is left out of the shares of the heat and of the medians.", "The grains' walls are taken to scatter every phonon. The values by axis within one grain have the bulk crystal's tunnelling.", "Wavevectors q are in the reciprocal axes of the conventional cell.", "The values leave out spin–orbit coupling.", "The remaining notes are on the crystal's structure and ground state.", "r²SCAN+rVV10 puts Cu's and Ag's filled d levels too high, so such a compound's gap is typically 0.6 to 1.1 eV too narrow, and can close."], "caution": "Some of these results are doubtful; see the notes after them.", "structure": {"cell": {"a": 5.705, "c": 11.887}, "sites": [["Ag", "4d", 0, 0.5, 0.25], ["Cd", "2a", 0, 0, 0], ["Sn", "2b", 0, 0, 0.5], ["S", "8i", 0.24, 0.24, 0.3784]], "relaxed_in": "r²SCAN+rVV10", "starting_structure": "a calculated one from the Alexandria database"}, "values": {"conductivity_W_per_m_K": 0.56, "conductivity_by_axis_W_per_m_K": {"a": 0.64, "b": 0.64, "c": 0.42}, "isotopically_pure_conductivity_W_per_m_K": 0.57, "conductivity_in_100_nm_grains_W_per_m_K": 0.52, "conductivity_by_axis_within_one_100_nm_grain_W_per_m_K": {"a": 0.59, "b": 0.59, "c": 0.36}, "frequency_below_which_heat_is_carried_in_100_nm_grains_cm-1": {"50%": 46, "90%": 125}, "percent_of_heat_by_the_lowest_three_branches_in_100_nm_grains": 41, "lattice_thermal_diffusivity_mm2_per_s": 0.35, "isochoric_heat_capacity_MJ_per_m3_K": 1.59, "heat_carriers": {"median_free_path_nm": 2.9, "median_speed_km_per_s": 1.2, "median_lifetime_ps": 2.1, "percent_of_heat_capacity_that_carries_half_the_heat": 2.7}, "frequency_below_which_heat_is_carried_cm-1": {"50%": 40, "90%": 122}, "percent_of_heat_by_frequency_cm-1": {"0 to 25": 36, "25 to 50": 21, "50 to 75": 17, "75 to 100": 11, "100 to 125": 6, "125 to 150": 1, "150 to 175": 0, "175 to 200": 0, "200 to 225": 2, "225 to 250": 2, "over 250": 3}, "percent_of_heat_by_branch": {"1": 14, "2": 20, "3": 13, "4": 4, "5": 4, "6": 3, "7 to 24": 42}, "modes_that_carry_the_most_heat": [{"branch": 3, "at": "q = (0, 0, 1/5)", "equivalent_wavevectors": 2, "frequency_cm-1": 22, "speed_km_per_s": 3.8, "lifetime_ps": 16, "percent_of_heat": 3.9}, {"branch": 2, "at": "q = (1/11, 0, 0)", "equivalent_wavevectors": 4, "frequency_cm-1": 10, "speed_km_per_s": 1.9, "lifetime_ps": 32, "percent_of_heat": 3.5}, {"branch": 1, "at": "q = (1/11, 0, 1/5)", "equivalent_wavevectors": 8, "frequency_cm-1": 10, "speed_km_per_s": 1.1, "lifetime_ps": 41, "percent_of_heat": 2.9}, {"branch": 3, "at": "q = (1/11, 0, 0)", "equivalent_wavevectors": 4, "frequency_cm-1": 20, "speed_km_per_s": 3.5, "lifetime_ps": 7.8, "percent_of_heat": 2.9}, {"branch": 2, "at": "q = (2/11, 1/11, 1/5)", "equivalent_wavevectors": 16, "frequency_cm-1": 19, "speed_km_per_s": 1.8, "lifetime_ps": 8.4, "percent_of_heat": 2.2}, {"branch": 1, "at": "q = (1/11, 1/11, 0)", "equivalent_wavevectors": 4, "frequency_cm-1": 8, "speed_km_per_s": 1.0, "lifetime_ps": 67, "percent_of_heat": 1.8}, {"branch": 1, "at": "q = (1/11, 0, 0)", "equivalent_wavevectors": 4, "frequency_cm-1": 9, "speed_km_per_s": 1.4, "lifetime_ps": 28, "percent_of_heat": 1.6}, {"branch": 2, "at": "q = (2/11, 1/11, 0)", "equivalent_wavevectors": 8, "frequency_cm-1": 24, "speed_km_per_s": 1.9, "lifetime_ps": 9.5, "percent_of_heat": 1.4}], "heat_capacity_weighted_anharmonic_linewidth_percent_of_frequency": 6.4, "that_linewidth_without_four_phonon_scattering_percent": 3.6, "cubic_forces_at_classical_thermal_displacements_percent_of_harmonic": 23, "four_phonon_percent_of_heat_carrying_phonons_scattering": 42, "tunnelling_percent_of_conductivity": 26}, "ground_state": {"method": "r²SCAN+rVV10", "program": "dft", "energy_above_hull_meV_per_atom": 13, "magnetic_order": "none"}, "notes_on_the_results": {"notes": ["The conductivity would be 69% higher without four-phonon scattering, and unchanged in the relaxation-time approximation.", "Our own correction for the longest sound waves, which phono3py's mesh samples poorly, gives 7% of the conductivity.", "Tunnelling isn't calculated again for the mean values without four-phonon scattering, with one isotope of each element and in grains, but is held at 0.15 W/(m K).", "By the fitted force constants, the lowest optical mode at Γ is 31 cm⁻¹, moving the atoms mostly perpendicular to c, with 48% of its kinetic energy on Ag, 32% on Cd and 13% on S; and the lowest mode of the waves that double the cell, at the zone-boundary point q = (0, 0, 1), is 20 cm⁻¹, moving the atoms mostly along c, with 86% of its kinetic energy on Ag and 14% on S. Under 40 cm⁻¹ the fit can be off by tens of cm⁻¹, and can hide a weak instability.", "At 300 K its phonons are strongly damped. Heat then also shifts their frequencies, which is left out, and can change the value by a third or more.", "A separate calculation of its harmonic spectrum, by frozen waves, found no imaginary mode at its own wavevectors.", "The remaining notes are on the crystal's structure and ground state.", "Another structure of this formula, one from OQMD in space group Pc, lies 7 meV per atom below the crystal."]}, "run_times": {"this_property": ["Drawing of randomly displaced supercells: 2 s on 4 vCPUs (Intel Xeon).", "r²SCAN+rVV10 single point, 116 runs: from 7 s (40 atoms, 6 k-points) to 18 s (40 atoms, 12 k-points) on 16 vCPUs (AMD EPYC), summing to 22 min.", "r²SCAN+rVV10 single point, 28 runs (24 atoms): from 13 s to 20 s (both of those: 12 k-points) on 4 vCPUs (AMD EPYC), summing to 7.8 min.", "r²SCAN DFPT permittivity and Born charges with their ground state (8 atoms, 200 k-points, 600-point k-mesh for the density and further k-points of its own for the field's response): 33 s on 16 vCPUs (AMD EPYC).", "phono3py and FourPhonon, phonon Boltzmann transport with three-phonon scattering and randomly sampled four-phonon processes, after a fit of force constants to given forces (8 atoms, 1,210 three-phonon q-points): 2.1 min on 16 vCPUs (AMD EPYC).", "Together these used 7.2 vCPU-hours."]}}